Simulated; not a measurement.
{"formula": "Ba2ZrTiO6", "space_group": "Fm-3m", "property": "point defect", "of": {"defect": "Ti on Zr's site"}, "method": {"name": "HSE06 supercell at one k-point, with the atoms held where r²SCAN left them after a search in PBEsol, and corrected for its size", "program": "VASP 6.6.1, with our DFT code for the band gap and the permittivities, and pydefect 0.10.1 for the correction", "known_error": "This sort of defect wasn't checked systematically, but donors' levels deeper than 0.1 eV were 0.3 eV from measured ones on average, and anion vacancies' 0.5 eV."}, "notes": ["VASP then ran HSE06 on six of the defect's structures and on the perfect cell, with the atoms held. Those are the states that were stable in r²SCAN or might become so, and the hybrid hasn't tested any other charge. The valence-band top is the perfect cell's highest level, moved by r²SCAN's step from its k-point to the true top, and the gap of 3.9 eV is HSE06's by our DFT code.", "Where Ti has a partly filled d or f shell, its levels are less sure, since its structures and spins are r²SCAN's, and a hybrid too can misplace such a shell.", "An electron that might trap itself beside it wasn't sought. This Ti has no valence electron left to give once the defect's charge is 0, so at +2 the further holes are on the host's atoms, some of which may have formed a new bond. Only the nearest neighbours are listed, so longer bonds may be left out.", "The remaining notes are on the crystal's structure and ground state.", "The gap in r²SCAN is typically 20 to 30% too narrow, by our tests."], "caution": "Some of these results are doubtful; see the notes after them.", "structure": {"cell": {"a": 8.191}, "sites": [["Ba", "8c", 0.25, 0.25, 0.25], ["Zr", "4a", 0, 0, 0], ["Ti", "4b", 0.5, 0.5, 0.5], ["O", "24e", 0.2573, 0, 0]], "relaxed_in": "r²SCAN", "starting_structure": "a calculated one from the Open Quantum Materials Database"}, "values": {"host_band_gap_eV": 3.87, "stable_charges": [2, 0, -1], "transition_levels": [{"charges": "+2/0", "above_valence_band_eV": 1.01, "below_conduction_band_eV": 2.86}, {"charges": "0/-1", "above_valence_band_eV": 3.67, "below_conduction_band_eV": 0.2}]}, "ground_state": {"method": "r²SCAN", "program": "our DFT code", "energy_above_hull_meV_per_atom": 1, "magnetic_order": "none"}, "notes_on_the_results": {"notes": ["Charges from +2 to −2 were calculated, in a supercell of 60 atoms whose images lie 10.0 Å apart. There, at one mean-value k-point, away from Γ, VASP relaxed 14 defect structures with PBEsol, and then, with r²SCAN, the best at each charge that the defect held. A relaxation stops, often at its first step in the second functional, once it is predicted to gain under 4 meV more in the first or 8 meV in the second, and that gain is counted. One that runs out of steps may have up to 50 meV left. The size correction (after Kumagai and Oba) uses a static permittivity of 130.", "As the Fermi level rises through the gap, the defect's charge goes from +2 to 0, then −1. (+2/0) lies 1.01 eV above the valence-band top and 2.86 eV below the conduction-band bottom. It takes more than one electron at once (negative U), and there the charge +1 lies 0.36 eV higher. (0/−1) lies 3.67 eV above the valence-band top and 0.20 eV below the conduction-band bottom.", "Counting from the valence-band top, the study from r²SCAN's energies, in the same gap, has (+2/0) at 0.79 eV; (0/−1) at 3.58 eV; (−1/−2) at 3.63 eV. Not all of that study's levels are settled.", "At a charge of 0, it has 6 O at 2.00 to 2.06 Å, where Zr had 6 O at 2.11 Å. At a charge of −1, with one unpaired electron and 52% of the atoms' spin on one Ti, it has 6 O at 1.99 to 2.12 Å, where Zr had 6 O at 2.11 Å. At a charge of +2, it has 5 O at 1.84 to 2.00 Å, where Zr had 6 O at 2.11 Å (of which 1 O is now 2.35 Å away), and lies 0.4 Å off the site, and 2 O atoms have moved 0.7 to 0.8 Å towards the defect's site.", "In HSE06 some of the charge is in a band at a charge of −2, so that state is left out.", "At a charge of −1, HSE06 leaves a force of 1.1 eV/Å, net of any in the perfect cell, on an atom, so that state might gain up to some tenths of an eV by relaxing.", "These further numbers aren't settled. A state at a charge of −2 isn't counted, since some of the charge is in a band. If it is counted, then by HSE06's own states, at +2, +1, 0, −1 and −2, (−1/−2) lies 0.09 eV below the conduction-band bottom. The energy of so spread an electron depends on the cell. At its one k-point, the perfect crystal's lowest empty level lies 0.29 eV above the conduction-band bottom, and the electron gains up to 0.16 eV by exchange with itself.", "In the study in r²SCAN, but for the move of the valence-band top to HSE06's, the last hole at a charge of +2 is bound hardly more deeply, if at all, than one that traps itself in the perfect crystal, which gains 0.27 eV with its self-interaction avoided. So it may belong or pass to the host, and that charge may not be stable. In such a compound of Ti, HSE06's gap may be too wide as well as too narrow, and the levels' depths err with it."]}, "run_times": {"this_property": ["Our DFT code, r²SCAN single point (10 atoms, 4×4×4 k-mesh): 6 s on 4 vCPUs (AMD EPYC).", "Our DFT code, HSE06 single point (10 atoms, 4×4×4 k-mesh): 10 s on 16 vCPUs (AMD EPYC).", "Our DFT code, r²SCAN single point with band energies (10 atoms, 5×5×5 k-mesh, bands at 4 k-points): 5 s on 4 vCPUs (AMD EPYC).", "Our DFT code, r²SCAN DFPT Γ-point phonons, permittivity and Born charges with their ground state (10 atoms, 5×5×5 k-mesh, further k-points of its own for the field's response): 14 s on 16 vCPUs (AMD EPYC).", "pydefect, finite-size charge corrections, 27 runs: 2 to 5 s each on 4 vCPUs, summing to 77 s.", "Its runs, timed or not, include those on the perfect crystal, and the semilocal search for the defect's structures."]}}